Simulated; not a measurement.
{"formula": "CsCuSb2Cl8", "space_group": "P-1", "property": "electric field gradients and quadrupole couplings", "method": {"name": "r²SCAN+rVV10", "program": "dft", "known_error": "In our tests on 74 crystals, 83 quadrupole couplings of various elements lay typically 10% from the measured ones, and within 25% four times in five, though small ones can be far off."}, "notes": ["The gradients are for atoms at rest. Vzz is the tensor's principal value of largest size. A coupling is the size of eQVzz/h, for the isotope's tabulated quadrupole moment Q (Stone, IAEA, INDC(NDS)-0833, 2021). A site's number counts its element's sites in the structure's order.", "Spin–orbit coupling is left out, which can move the gradients at and beside Sb. In our tests it moved some heavy elements' by next to nothing, and Bi's in Bi₂Se₃ by over half.", "The remaining notes are on the crystal's structure and ground state.", "r²SCAN binds monovalent Cu in halides too weakly against divalent Cu and the metal, by 0.3 to 0.5 eV for each Cu atom in our tests against measurement. So it makes the real CuCl, CuBr and CuI unstable, and halides with less Cu too stable.", "r²SCAN+rVV10 puts Cu's and Ag's filled d levels too high, so such a compound's gap is typically 1 to 2 eV too narrow, and can close."], "caution": "Some of these results are doubtful; see the notes after them.", "structure": {"cell": {"a": 5.636, "b": 8.152, "c": 8.542, "alpha": 74.72, "beta": 85.91, "gamma": 70.07}, "sites": [["Cs", "1a", 0, 0, 0], ["Cu", "1f", 0.5, 0, 0.5], ["Sb", "2i", 0.2905, 0.4524, 0.6891], ["Cl", "2i", 0.1208, 0.772, 0.6771], ["Cl", "2i", 0.1282, 0.5753, 0.3052], ["Cl", "2i", 0.3355, 0.3541, 0.9755], ["Cl", "2i", 0.4806, 0.0693, 0.723]], "relaxed_in": "r²SCAN+rVV10", "starting_structure": "a calculated one from the Alexandria database"}, "values": {"sites": {"Cs": {"Vzz_1e21_V_per_m2": -2.81, "asymmetry": 0.82, "isotope": "133Cs", "quadrupole_coupling_size_MHz": 0.233, "highest_NQR_line_MHz": 0.046}, "Cu": {"Vzz_1e21_V_per_m2": -8.62, "asymmetry": 0.39, "Vzz_axis": "towards a neighbouring Cl", "isotope": "63Cu", "quadrupole_coupling_size_MHz": 45.9, "highest_NQR_line_MHz": 23.5}, "Sb": {"Vzz_1e21_V_per_m2": -21.8, "asymmetry": 0.52, "isotope": "121Sb", "quadrupole_coupling_size_MHz": 287, "highest_NQR_line_MHz": 82.1}, "Cl1": {"Vzz_1e21_V_per_m2": 16.6, "asymmetry": 0.07, "isotope": "35Cl", "quadrupole_coupling_size_MHz": 32.8, "highest_NQR_line_MHz": 16.4}, "Cl2": {"Vzz_1e21_V_per_m2": 19.3, "asymmetry": 0.19, "isotope": "35Cl", "quadrupole_coupling_size_MHz": 38.0, "highest_NQR_line_MHz": 19.1}, "Cl3": {"Vzz_1e21_V_per_m2": 20.8, "asymmetry": 0.11, "isotope": "35Cl", "quadrupole_coupling_size_MHz": 41.1, "highest_NQR_line_MHz": 20.6}, "Cl4": {"Vzz_1e21_V_per_m2": 8.43, "asymmetry": 0.83, "isotope": "35Cl", "quadrupole_coupling_size_MHz": 16.7, "highest_NQR_line_MHz": 9.23}}}, "ground_state": {"method": "r²SCAN+rVV10", "program": "dft", "energy_above_hull_meV_per_atom": 43, "magnetic_order": "none"}, "notes_on_the_results": {"notes": ["By Löwdin's projections, Cu's d orbitals hold 9.81 electrons, and dxy + dx²−y² − (dxz + dyz)/2 − dz² is +0.16, with z along the axis of Vzz. These counts move charge from anions to cations, so they compare only between sites with like neighbours, and to about 0.03 electron. A positive imbalance makes Vzz more positive, but uneven p orbitals, which aren't counted, often outweigh it.", "Where the asymmetry is near 1, Vzz's sign and axis say little.", "The remaining notes are on the crystal's structure and ground state.", "The crystal's relaxation moved far from the starting structure."]}, "run_times": {"this_property": ["r²SCAN+rVV10 single point with electric field gradients (12 atoms, 112 k-points): 16 s on 16 vCPUs (Intel Xeon).", "r²SCAN+rVV10 single point (12 atoms, 112 k-points): 23 s on 16 vCPUs (Intel Xeon).", "Together these used 10 vCPU-minutes."]}}